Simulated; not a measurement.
{"formula": "Co5Ni4", "space_group": "I4/mmm", "property": "optical response and colour of a metal", "method": {"name": "r²SCAN", "program": "dft", "known_error": "In our tests on 21 metals, its reflectance near 633 nm missed the measured one by 4 percentage points in the median, but by 19 to 28 in copper, TiN and AuAl₂, and in an earlier test by 38 in VN."}, "notes": ["The spectrum is that of independent particles, without local fields or spin–orbit coupling. The free electrons' damping isn't calculated, but taken as 0.1 eV. The transitions between bands are smeared by 0.1 eV, and their lifetimes, which would smooth peaks and dips, are left out.", "A reflectance is a flat surface's at normal incidence, and the colour is that of its mirror reflection in daylight. They and ε are means over polarisations. The film is free-standing and has that mean ε, and the sunlight is AM1.5G. The sphere is far smaller than the wavelength, and a value for a range is a mean over photon energy.", "These are the figures of the magnetic order that is given, and can change much with that order. The plasma energy and colour can be far off if the moments are false.", "The lowest plasmon is taken as the first energy at which ε₁ rises through zero with an ε₂ under 2, or under 5 if that zero is sharp. The strongest peak of energy loss can lie far higher. Over 8 eV ε₁ often grazes zero, so the plasmon can be many eV wide, and another zero could have counted. Its energy hasn't been tested against measurement.", "The remaining notes are on the crystal's structure and ground state.", "r²SCAN puts the magnetic metals Cr, Fe and Co too low in energy beside many of their compounds, so one that has been made can seem unstable, most of all where that element is among its competing phases.", "r²SCAN can give a metal moments that are too large, or that the real one lacks, and can choose the wrong order."], "structure": {"cell": {"a": 7.368, "c": 3.514}, "sites": [["Co", "2a", 0, 0, 0], ["Co", "8h", 0.3341, 0.3341, 0], ["Ni", "8i", 0.3337, 0, 0]], "relaxed_in": "r²SCAN", "starting_structure": "a calculated one from the Alexandria database"}, "values": {"unscreened_plasma_energy_of_free_electrons_eV": 6.5, "polarisation_of_plasmon_and_onset": "none, as they are those of the mean ε", "lowest_plasmon_eV": 12.1, "interband_onset_eV": null, "reflectance_percent": {"450 nm": 63, "550 nm": 62, "633 nm": 65, "650 nm": 66}, "permittivity_at_633_nm": {"ε1": -9.7, "ε2": 20}, "interband_ε2": {"0.5 eV": 95, "0.75 eV": 53, "1 eV": 34, "1.25 eV": 27, "1.5 eV": 26, "2 eV": 19, "3 eV": 16, "5 eV": 4.0}, "plasmonic_quality_−ε1/ε2_at_633_nm": 0.49, "colour_CIELAB": {"L*": 83, "a*": 1, "b*": 0, "C*": 1}, "sunlight_absorbed_by_an_opaque_piece_percent": 28, "daylight_through_a_10_nm_film_percent": 20, "width_of_hyperbolic_range_eV": 0.0, "absorption_of_a_small_sphere_in_water_um2_per_um3": {"400 to 700 nm": 13, "700 to 1350 nm": 3.5}, "mean_interband_ε2_from_800_to_2500_nm": 42}, "ground_state": {"method": "r²SCAN", "program": "dft", "energy_above_hull_meV_per_atom": 24, "magnetic_order": "ferromagnetic"}, "notes_on_the_results": {"notes": ["The free electrons' plasma energy is 6.50 eV (6.5 across c and 6.6 along c). The mean ε₁ first rises through zero at 6.31 eV, but with an ε₂ of 4.2 that is too damped to count as a plasmon. With such a loss a zero counts only if its width is under a fifth of its energy, and this one's width is 2.07 eV. The lowest zero that is sharp, or has little loss, is the plasmon at 12.10 eV.", "Up to 8 eV, the mean ε₂ of the transitions between bands has a local peak of 6.3 at 6.9 eV. It is already over 1 at 0.3 eV, the lowest energy that is looked at, so no onset is given. A clear window, in which it stays under 1 just above the plasmon, is looked for only where the plasmon lies under 5 eV.", "The absorption of a small sphere of it in water has no strong, clear peak between 0.5 and 5 eV, but rises to 131 μm² per μm³ by 5 eV. The sphere's plasmon needs ε₁ near −3.5 and a small ε₂."]}, "run_times": {"this_property": ["r²SCAN single point with independent-particle optics (9 atoms, 1,029 k-points, 78 empty bands, spin-polarised): 30 min on 4 vCPUs (AMD EPYC)."]}}